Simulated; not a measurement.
{"formula": "Pb5S2I6", "space_group": "C2/m", "property": "relaxed structure and ground state", "method": {"name": "rev-vdW-DF2", "program": "VASP 6.6.1", "in_general": "The crystal is relaxed with density functional theory in VASP, a plane-wave PAW code, using rev-vdW-DF2, a nonlocal van der Waals functional, with spin. DFT starts from a learned potential's guess (PET-MAD or PET-OMat) where that lies near the starting structure, and from the starting structure too where the guess goes far. A few collinear magnetic orders are tried wherever a moment survives, and the relaxation keeps the starting symmetry unless such an order lowers it. All this is at 0 K, for perfectly ordered crystals, without zero-point energy, spin–orbit coupling or a Hubbard U. VASP gives the energies, forces and stresses, and our own optimiser moves the atoms and the cell, with the stress corrected for the finite cutoff.", "caveats": ["Spin–orbit coupling, which is left out, may narrow this gap. In our tests on 186 insulators with lead, pooled over methods from PBE and r²SCAN to hybrids and G₀W₀, it took 0.3 eV off the gap in the median, and up to 1.4."]}, "structure": {"cell": {"a": 14.435, "b": 4.455, "c": 14.693, "beta": 98}, "sites": [["Pb", "2a", 0, 0, 0], ["Pb", "4i", 0.1262, 0, 0.4635], ["Pb", "4i", 0.2156, 0, 0.7617], ["S", "4i", 0.2808, 0, 0.5955], ["I", "4i", 0.1186, 0, 0.2041], ["I", "4i", 0.3619, 0, 0.0642], ["I", "4i", 0.4274, 0, 0.3554]], "relaxed_in": "rev-vdW-DF2", "starting_structure": "a measured one from the Crystallography Open Database", "before_relaxation": {"space_group": "C2/m", "cell": {"a": 14.338, "b": 4.437, "c": 14.552, "beta": 98.04}, "sites": [["Pb", "2a", 0, 0, 0], ["Pb", "4i", 0.1266, 0, 0.4633], ["Pb", "4i", 0.2164, 0, 0.7606], ["S", "4i", 0.2803, 0, 0.5943], ["I", "4i", 0.1185, 0, 0.2043], ["I", "4i", 0.3637, 0, 0.064], ["I", "4i", 0.4266, 0, 0.3565]]}}, "values": {"volume_Å3_per_atom": 35.99, "density_g_per_cm3": 6.61, "formation_energy_eV_per_atom": -0.616, "band_gap_eV": 1.72, "least_direct_gap_eV": 1.72, "magnetic_order": "none"}, "measured": ["Measured at an unlisted temperature: a = 14.338 Å, b = 4.437 Å, c = 14.552 Å and β = 98.04° (Zeitschrift für Naturforschung B 25, 223, 1970; COD 7222854). The relaxed volume is 2.1% larger. In the measured cell, the relaxed fractional coordinates put every atom within 0.03 Å of its measured place."], "notes_on_the_results": {"notes": ["Relaxed Pb₅S₂I₆: space group C2/m, 13 atoms in the primitive cell, 35.99 Å³ per atom, 6.61 g/cm³", "Neighbours: Pb1 has 6 I (4 at 3.22 and 2 at 3.24 Å) [PbI₆ octahedron]. Pb2 has 3 S (1 at 2.75 and 2 at 2.80 Å) and 5 I (2 at 3.64 and 3 at 3.80 Å). Pb3 has 1 S at 2.74 Å and 6 I (2 at 3.26, 2 at 3.35 and 2 at 3.68 Å). S has 4 Pb (1 at 2.74, 1 at 2.75 and 2 at 2.80 Å). I1 has 4 Pb (1 at 3.24, 2 at 3.26 and 1 at 3.80 Å). I2 has 4 Pb (2 at 3.22 and 2 at 3.68 Å, the nearest two 88° apart). I3 has 6 Pb (2 at 3.35, 2 at 3.64 and 2 at 3.80 Å). The shortest Pb–Pb distance is 3.94 Å.", "The strongest bonds, judged by their lengths, form a three-dimensional network, which would be layers without the Pb–I bonds of 3.68 Å or more.", "Formation energy: −0.616 eV per atom, from fcc Pb (space group Fm-3m), orthorhombic S₈ (space group Fddd) and solid I₂ (space group Cmce).", "Magnetism: no moments survive from a start with parallel spins.", "Band gap (rev-vdW-DF2): 1.72 eV, direct, at the zone-boundary point k = (1, 0, 0). Spin–orbit coupling, which is left out, may narrow this gap. In our tests on 186 insulators with lead, pooled over methods from PBE and r²SCAN to hybrids and G₀W₀, it took 0.3 eV off the gap in the median, and up to 1.4. Here k is in the reciprocal axes of the conventional cell."]}, "run_times": {"this_calculation": ["VASP, rev-vdW-DF2 single point (13 atoms, 15 k-points, spin-polarised, light settings): 99 s on 16 vCPUs (AMD EPYC).", "The learned potential PET-OMat, finite-difference Hessian to precondition DFT's relaxation, 2 runs (13 atoms): 8 to 9 s each on 4 vCPUs (AMD EPYC).", "VASP, rev-vdW-DF2 relaxation, 2 runs (13 atoms): 5.9 min (48 k-points, 3 steps) and 6.1 min (15 k-points, 5 steps) on 16 vCPUs.", "VASP, rev-vdW-DF2 single point with band energies (13 atoms, 24 k-points, bands at 89 k-points): 5.9 min on 16 vCPUs (AMD EPYC).", "Together these used 5.2 vCPU-hours."]}}